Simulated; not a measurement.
{"property": "core-level binding energies and their shifts (XPS)", "surface": "bare TiN(100)", "species": "CH2 (methylene), adsorbed whole. Its C is bonded to 1 N and 1 Ti of the surface.", "structure_from": "r²SCAN+rVV10 in our DFT code relaxed it, after a search with a learned potential. It's the lowest structure found in which the adsorbate stays whole, and its reactions, which may lead lower, weren't searched for. In that functional it lies at -2.99 eV from the clean slab and the free adsorbate.", "series": ["Core levels after adsorption of CH2 on the metals, nitrides and oxides that meet in selective deposition, changing the surface"], "slab": "The slab was cut from the bulk crystal, with 4 atomic layers. The lowest 2 are held at the bulk's places. Here its cell has 52 Ti, 52 N, C and 2 H in all, on 1.16 nm², which makes 0.86 of the added species per nm².", "definition": "A binding energy is the energy that takes one electron out of that atom's core shell, with the other electrons relaxed and the nuclei held, as in the main line of an X-ray photoelectron spectrum (XPS). It counts from the Fermi level. For a shift from a gas, the clean face's work function is added. A shift is this line less the other, so that a positive one is a higher binding energy. Its initial-state part is the change in the depth of the shell's Kohn–Sham level without a hole, and its final-state part is the rest, which is negative where the hole is better screened. Satellites, multiplets and vibrations are left out.", "method": "Plane-wave PAW DFT in VASP 6.6.1, in r²SCAN, RPBE and PBEsol, all on that one structure, with a cutoff of 450 eV, real-space projectors, Gaussian smearing of 0.15 eV, a Γ-centred 3×3 mesh, and the Coulomb kernel cut off across the vacuum. The PAW files are Ti_sv, N_GW, C and H. Each energy is the difference of two self-consistent total energies, with and without the hole (ΔSCF). The hole is spherical and has no spin, and the rest of the core is frozen. The runs have no spin. The electron goes to the Fermi level. Our own classical correction, for a charge and its mirror image with the calculated dipole, takes out the repulsion of the hole's periodic images. Charges are Bader's, from critic2, and count the hole's own. They're only a rough guide to a shift, since a hole makes its atom's basin swell, and the border between two atoms of one element moves easily. So a species' gain of Bader electrons overstates what the hole draws from the slab, most of all where its atom is bonded to the surface. A bond here is a distance within about 0.4 Å of the sum of two covalent radii.", "scale": "The calculation gives only differences, so each functional is made to match one measured line of each element, which no shift depends on: C 1s at 290.84 eV in CH4 gas (as given by Wang and Chong, 2025); Ti 2p3/2 at 453.8 eV from the Fermi level in titanium (as given by the X-Ray Data Booklet); N 1s at 405.52 eV in NH3 gas (as given by Jana and Herbert, 2023).", "known_errors": "Our lab check was on faces of metals, clean and with atoms or small molecules. r²SCAN missed 19 measured shifts of the substrate's own top atoms by 0.07 eV on average, or 20% of their mean size (RPBE by 0.06 eV and PBEsol by 0.06 eV), and by 0.1 at most, and had the right sign in 15 of the 15 of 0.2 eV or more. It missed 34 binding energies by 0.20 eV on average, or 0.05% (RPBE by 0.26 eV and PBEsol by 0.27 eV), and by 0.7 at most. In a change of those from one species or surface to another it missed by 0.29 eV, or 23% of the changes' mean size. That met our own marks. It had no case like this one, with such a species on this sort of substrate, so these values' errors may be larger. The scale of Ti is set in a metallic crystal, and carries over to other materials less well. On such scales r²SCAN's binding energies of gases were off from measurements by -0.1 to +0.1 eV for Sn, -1.2 to -0.3 eV for Ti, -1.1 to -0.3 eV for Cr, +0.3 to +0.4 eV for Fe and +0.2 to +0.9 eV for Co (at most 0.3%), and no other element was tested. A distance between such a line and another element's has that error too, and shifts between like compounds should be surer. On the molecules by which we chose the PAW files, r²SCAN's shifts differed on average from those of all-electron PySCF, whose whole core relaxes, by 0.05 eV for C (1%; 10 molecules; 0.03 eV in the final-state part alone), 0.09 eV for Ti (3%; 3 molecules; 0.10 eV in the final-state part alone) and 0.04 eV for N (1%; 8 molecules; 0.02 eV in the final-state part alone). In tests on Al, Cu or Ru, a line moved by 0.02 eV on average and 0.07 at most with the holes twice as far apart, at the same coverage (6 holes, in PBEsol); by 0.01 eV on average and 0.02 at most with a finer k-mesh (6 holes, in PBEsol); by 0.04 eV on average and 0.14 at most with a cutoff of 600 eV and exact projectors (6 holes, in r²SCAN). At the top of a tall species the holes' distance moved one by 0.11 eV. No thicker slab of a metal was tested. No shift of a surface species from a free molecule was checked against measurements, and such a one also has the error of the face's vacuum level. The lines are for this coverage, and include the field of the species in the other cells. In three PBEsol tests outside metals, a quarter of the coverage moved a line by 0.14 to 0.37 eV, or 14 to 27% of the species' change to the vacuum level. A line also depends on its structure: bonds 0.02 Å shorter moved one molecule's Hf 4f by 0.22 eV.", "substrate": {"about": "Its own lines are of a hole in a supercell of 128 atoms of the bulk crystal, at the slab's calculated lattice. The scales' crystals have lattices of their own, so even a pure metal's line can differ a little from the one that sets its scale.", "binding_energy_eV": {"Ti 2p3/2": {"r²SCAN": 454.73, "RPBE": 454.75, "PBEsol": 454.76}, "N 1s": {"r²SCAN": 397.22, "RPBE": 397.22, "PBEsol": 397.43}}, "clean_face's_work_function_eV": {"r²SCAN": 2.71, "RPBE": 2.63, "PBEsol": 2.91}, "work_function_with_the_species_in_r²SCAN_eV": 2.77}, "lines": [{"line": "C 1s", "atom": "C1", "which_is": "C in CH2, bonded to 2 H, and to N and Ti of the surface", "atoms_like_it_with_itself": 1, "bond_lengths_ang": {"H": [1.1, 1.11], "surface N": [1.46], "surface Ti": [2.16]}, "height_over_the_clean_face's_outermost_heavy_atom_ang": 1.4, "binding_energy_eV": {"r²SCAN": 284.81, "RPBE": 284.74, "PBEsol": 284.81}, "shifts": [{"from": "free CH4's C bonded to 4 H", "eV": {"r²SCAN": -3.33, "RPBE": -3.48, "PBEsol": -3.12}, "initial-state_part_in_r²SCAN_eV": 0.77, "final-state_part_in_r²SCAN_eV": -4.1}], "in_r²SCAN": {"bader_charge_without_and_with_the_hole_e": [0.07, -0.84], "species'_gain_of_bader_electrons_with_the_hole": 1.05, "correction_for_the_hole's_images_already_included_eV": -0.01}}, {"line": "Ti 2p3/2", "atom": "Ti2", "which_is": "surface Ti bonded to 5 N, and to C of the species", "atoms_like_it_with_itself": 1, "bond_lengths_ang": {"N": [2.04, 2.07, 2.12, 2.14, 2.21], "species C": [2.16]}, "height_over_the_clean_face's_outermost_heavy_atom_ang": -0.1, "binding_energy_eV": {"r²SCAN": 454.91, "RPBE": 454.87, "PBEsol": 454.84}, "shifts": [{"from": "the substrate's own line", "eV": {"r²SCAN": 0.18, "RPBE": 0.11, "PBEsol": 0.08}, "initial-state_part_in_r²SCAN_eV": 0.11, "final-state_part_in_r²SCAN_eV": 0.07}], "in_r²SCAN": {"bader_charge_without_and_with_the_hole_e": [1.84, 1.47], "correction_for_the_hole's_images_already_included_eV": 0.0}}, {"line": "N 1s", "atom": "N3", "which_is": "surface N bonded to 5 Ti, and to C of the species", "atoms_like_it_with_itself": 1, "bond_lengths_ang": {"Ti": [2.19, 2.21, 2.21, 2.22, 2.22], "species C": [1.46]}, "height_over_the_clean_face's_outermost_heavy_atom_ang": 0.0, "binding_energy_eV": {"r²SCAN": 397.95, "RPBE": 397.91, "PBEsol": 398.12}, "shifts": [{"from": "the substrate's own line", "eV": {"r²SCAN": 0.73, "RPBE": 0.7, "PBEsol": 0.69}, "initial-state_part_in_r²SCAN_eV": 0.51, "final-state_part_in_r²SCAN_eV": 0.22}], "in_r²SCAN": {"bader_charge_without_and_with_the_hole_e": [-1.61, -1.39], "correction_for_the_hole's_images_already_included_eV": 0.0}}], "agreement_of_the_functionals": {"shifts_whose_sign_they_agree_on": 2, "shifts_whose_sign_they_disagree_on": 0, "other_shifts_within_0.1_eV_of_zero_in_one_or_more": 1, "their_mean_span": "0.16 eV, or 11% of the shifts' mean size"}, "clean_face's_top_atoms'_binding_energies_in_r²SCAN_eV": ["N bonded to 5 Ti, 0.0 Å deep: 396.83", "Ti bonded to 5 N, 0.2 Å deep: 454.80", "N bonded to 6 Ti, 2.2 Å deep: 397.44", "Ti bonded to 6 N, 2.2 Å deep: 454.55"], "structure": {"about": "In Å, with z along the outward normal. The atoms with lines are numbered, and the rest of the species and the slab's nearest atoms follow.", "cell_ang": [[10.77, 0.0, 0.0], [0.0, 10.77, 0.0], [0.0, 0.0, 19.0]], "atoms": ["C1 0.00 0.00 0.00", "Ti2 -1.60 -0.25 -1.43", "N3 0.57 0.17 -1.34", "H 0.11 0.88 0.66", "H 0.38 -0.88 0.56", "N -3.59 -0.67 -1.38", "N -1.52 -0.25 -3.50", "N -1.94 1.83 -1.40", "N -1.11 -2.34 -1.41", "Ti 2.71 0.59 -1.54", "Ti 0.53 0.16 -3.54", "Ti 0.13 2.33 -1.55", "Ti 0.99 -2.00 -1.54", "Ti -3.59 -0.67 -3.56", "Ti -4.03 1.41 -1.53", "Ti -3.18 -2.75 -1.54", "Ti -1.93 1.80 -3.54", "N 2.21 2.64 -1.38", "N 3.03 -1.49 -1.37", "Ti -1.11 -2.31 -3.54", "N 2.61 0.57 -3.53", "N 0.13 2.23 -3.53", "N 0.96 -1.91 -3.53"]}, "run_times": ["the ground state of a slab in VASP, in PBEsol and then RPBE and then r²SCAN (107 atoms): 2,069 s on 16 vCPUs (Intel Xeon).", "a core hole of a slab in VASP, in PBEsol and then RPBE and then r²SCAN, 3 runs (107 atoms): 1,817 to 3,370 s each on 16 vCPUs (AMD EPYC, Intel Xeon)."]}